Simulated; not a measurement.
{"formula": "HfZn2", "space_group": "P6_3/mmc", "property": "surface energy and work function", "of": {"face": "(1 0 -1 1)", "terminations": ["HfZn2, with Zn at 0.22 Å beneath it as cut", "Zn, with Hf at 0.50 Å beneath it as cut"]}, "method": {"name": "r²SCAN on a slab", "program": "dft", "known_error": "In our r²SCAN tests on four faces of Fe and Ni, work functions were 0.25 to 1.0 eV too low, and Fe's mean surface energy matched measurement; other magnets' are untested."}, "notes": ["The slab was started in the crystal's magnetic order, and no other was tried at the face.", "The surface stress is rough: in our test on one face of a metal, it went from 0.8 to 1.9 N/m with the mesh and the thickness.", "The moments are sizes, for each element's outermost atoms, however deep those lie. Each is within a sphere whose radius is about 0.4 of its atom's shortest bond, so a change in that bond at the face changes the value by that alone.", "The cut breaks 36.8 Hf–Zn (3.01 to 3.04 Å), 14.5 Zn–Zn (2.50 to 2.66 Å) and 5.6 Hf–Hf (3.17 Å) bonds per nm², for the two new faces together.", "The slab's two sides differ, so its energy and stress are their means, and any pair of numbers is in the order of the terminations.", "The slab is bare and stoichiometric. A learned potential (PET-OMat) chose its cut and starting positions, from which r²SCAN relaxed it, with its middle held. A reconstruction may have been missed, and no other thickness was tried.", "The values leave out spin–orbit coupling.", "The remaining notes are on the crystal's structure and ground state.", "r²SCAN can give a metal moments that are too large, or that the real one lacks, and can choose the wrong order."], "values": {"mean_surface_energy_J_per_m2": 1.76, "work_function_eV": [4.29, 3.89], "mean_tensile_surface_stress_averaged_over_directions_N_per_m": 1.6, "outer_atoms_move_out_from_slab_middle_A": [{"Hf": -0.16, "Zn": -0.05}, {"Zn": -0.3}], "moment_within_spheres_of_topmost_atoms_μB": [{"Hf": 0.46}, {"Hf": 0.54}], "their_moment_within_spheres_in_the_crystal_μB": [{"Hf": 0.61}, {"Hf": 0.59}]}, "structure": {"cell": {"a": 5.163, "c": 16.761}, "sites": [["Hf", "4e", 0, 0, 0.0921], ["Hf", "4f", "1/3", "2/3", 0.1562], ["Zn", "4f", "1/3", "2/3", 0.627], ["Zn", "6g", 0.5, 0, 0], ["Zn", "6h", 0.8384, 0.6768, 0.25]], "relaxed_in": "r²SCAN", "starting_structure": "a calculated one from the Materials Project", "slab": {"atoms": 72, "thickness_A": 13.0, "surface_cell": {"a": 5.16, "b": 17.54, "gamma": 81.5}}}, "ground_state": {"method": "r²SCAN", "program": "dft", "energy_above_hull_meV_per_atom": 0, "magnetic_order": "ferromagnetic"}, "notes_on_the_results": {"notes": ["Another cut of this face gives 1.77 J/m², as the mean of its two sides."]}, "run_times": {"this_property": ["The learned potential PET-OMat, first guess at the structure, which DFT may not use (24 atoms): 9 s on 4 vCPUs (AMD EPYC).", "The learned potential PET-OMat, screening and relaxations of candidate slabs, 3 runs (at most 96 atoms): from 51 s (1 face) to 96 s (6 faces) on 16 vCPUs (Intel Xeon), summing to 3.4 min.", "r²SCAN relaxation in a fixed cell, 2 runs (24 atoms, 49 k-points, spin-polarised, cell with vacuum): 2.6 min (5 steps) and 4.5 min (4 steps) on 4 vCPUs (Intel Xeon Platinum 8488C).", "r²SCAN relaxation in a fixed cell, 5 runs (72 atoms, 21 k-points, spin-polarised, cell with vacuum): from 5.0 min (4 steps) to 27 min (5 steps) on 16 vCPUs (Intel Xeon), summing to 68 min.", "r²SCAN single point, 5 runs (spin-polarised): from 37 s (24 atoms, 121 k-points, cell with vacuum) to 9.9 min (24 atoms, 660 k-points) on 16 vCPUs, summing to 27 min.", "r²SCAN single point (24 atoms, 121 k-points, spin-polarised, cell with vacuum): 5.9 min on 4 vCPUs (Intel Xeon Platinum 8488C).", "r²SCAN single point, 3 runs (spin-polarised): from 10 s (24 atoms, 660 k-points) to 28 s (72 atoms, 44 k-points, cell with vacuum) on one H100 GPU, summing to 56 s.", "r²SCAN single point (72 atoms, 44 k-points, spin-polarised, cell with vacuum): 18 min on 32 vCPUs (Intel Xeon).", "Together these used 37 vCPU-hours and 56 s of an H100.", "These runs were for 7 cuts of its faces together."]}}